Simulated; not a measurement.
{"formula": "Y2AgIn2", "space_group": "Amm2", "property": "relaxed structure and formation energy", "method": {"name": "r²SCAN", "program": "dft", "known_error": "On alloys and other crystals with few anions or none in our tests, it missed measured formation enthalpies by 0.05 eV per atom and volumes by 1.5% on average. Its competing phases and elements may have used any of our builds. Put on one zero, their energies agreed within 0.13 meV per atom in nine of ten, but about one magnetic run in fifty ended in another state."}, "notes": ["A learned potential took the relaxation's first steps, and DFT finished it. No distortion of lower symmetry was looked for, except any that an order of spins or orbitals brings, so the crystal may be unstable against one.", "The hull is built from a list of measured and predicted phases of these elements, in the same method. Most of those were relaxed by a learned potential and then loosely by DFT, which in a few left the potential's cell as it was.", "In our tests the cohesive energies of 22 transition metals missed by 0.4 eV per atom on average, and a compound carries its elements' errors in proportion.", "The states at the Fermi level are averaged over about 0.1 eV.", "A label such as Y1 counts that element's sites, in the structure's order.", "The formation energy is relative to hcp Y (ferromagnetic in r²SCAN, unlike the real metal; the moments lower that metal by about 40 meV per Y atom), fcc Ag and tetragonal In.", "Our list of phases has no other structure of this formula, so none was compared."], "values": {"formation_energy_eV_per_atom": -0.52, "energy_above_hull_meV_per_atom": 36, "cohesive_energy_eV_per_atom": 3.7, "band_gap_eV": 0.0, "states_at_fermi_level_per_eV_per_atom": 0.71, "unenhanced_sommerfeld_coefficient_mJ_per_K2_per_mol_of_atoms": 1.68, "density_g_per_cm3": 6.93, "volume_Å3_per_atom": 24.7, "magnetic_order": "none", "dimensions_of_bonding": 3, "is_polar": true, "nearest_neighbours_Å": {"Ag–In": 2.78, "Y–Ag": 3.17, "Y–In": 3.2}, "neighbours": {"Y1": "4 Ag at 3.17 Å, 6 In (2 at 3.24 and 4 at 3.38 Å) and 3 Y (1 at 3.48 and 2 at 3.53 Å)", "Y2": "8 In (4 at 3.20 and 4 at 3.43 Å), 2 Ag at 3.30 Å and 3 Y (1 at 3.48 and 2 at 3.53 Å)", "Ag": "3 In (2 at 2.78 and 1 at 2.91 Å), 6 Y (4 at 3.17 and 2 at 3.30 Å) and 2 Ag at 3.53 Å", "In1": "1 Ag at 2.91 Å, 3 In (1 at 3.08 and 2 at 3.53 Å) and 8 Y (4 at 3.38 and 4 at 3.43 Å) [cuboctahedron]", "In2": "2 Ag at 2.78 Å (115° apart), 3 In (1 at 3.08 and 2 at 3.53 Å) and 6 Y (4 at 3.20 and 2 at 3.24 Å)"}, "lowest_mixture_of_other_formulas": [{"formula": "YAgIn", "space_group": "P-62m", "share_of_atoms": 0.6, "formation_energy_eV_per_atom": -0.513, "structure_is_by_analogy": true}, {"formula": "YIn", "space_group": "Cmcm", "share_of_atoms": 0.4, "formation_energy_eV_per_atom": -0.621, "structure_is_by_analogy": true}], "energy_above_that_mixture_meV_per_atom": 36}, "structure": {"cell": {"a": 3.525, "b": 4.678, "c": 14.977}, "sites": [["Y", "2a", 0, 0, 0], ["Y", "2a", 0, 0, 0.232], ["Ag", "2b", 0.5, 0, 0.4184], ["In", "2b", 0.5, 0, 0.6126], ["In", "2b", 0.5, 0, 0.8185]], "relaxed_in": "r²SCAN", "before_relaxation": {"source": "a calculated one from the Alexandria database", "space_group": "Amm2", "cell": {"a": 3.519, "b": 4.727, "c": 15.022}, "sites": [["Y", "2a", 0, 0, 0], ["Y", "2a", 0, 0, 0.2305], ["Ag", "2b", 0.5, 0, 0.4172], ["In", "2b", 0.5, 0, 0.6122], ["In", "2b", 0.5, 0, 0.817]]}}, "notes_on_the_results": {"notes": ["The YIn in the mixture lies 17 meV per atom below a measured form, which is in space group Pm-3m (COD 1539397).", "No lower state came from starting with parallel or opposed spins."]}, "run_times": {"relaxation_and_ground_state": ["The learned potential PET-MAD, first guess at the structure, which DFT may not use (5 atoms): 13 s on 4 vCPUs (AMD EPYC).", "r²SCAN single point, 10 runs: from 7 s (5 atoms, 280 k-points, light settings) to 32 s (10 atoms, 144 k-points, spin-polarised, light settings) on 4 vCPUs (AMD EPYC), summing to 2.9 min.", "r²SCAN single point, 2 runs (10 atoms, 144 k-points, spin-polarised, light settings): 13 to 23 s each on 16 vCPUs (AMD EPYC).", "r²SCAN relaxation (5 atoms, 320 k-points, 5 steps): 18 s on 4 vCPUs (AMD EPYC).", "r²SCAN single point with band energies (5 atoms, 360 k-points, bands at 310 k-points): 23 s on 4 vCPUs (AMD EPYC).", "Together these used 25 vCPU-minutes."]}}